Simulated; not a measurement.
{"formula": "AgTaS3", "space_group": "Cmcm", "property": "plasma frequency and Fermi velocity", "method": {"name": "r²SCAN", "program": "The DFT code and BoltzTraP2 26.3.1", "known_error": "In our tests on 28 metals, its plasma frequencies missed the measured ones by 13% in the median and were mostly too high, most of all in the magnets Fe and FeSn, at 1.7 and 2.6 times the measured."}, "notes": ["The remaining notes are on the crystal's structure and ground state.", "A real form can lie above another if it is made at high pressure or temperature. DFT can also misrank two forms, as r²SCAN puts rutile above anatase, and hcp Co above bcc.", "r²SCAN puts Cu's and Ag's filled d levels too high, so such a compound's gap is typically 0.6 to 1.1 eV too narrow, and can close."], "caution": "Some of these results are doubtful; see the notes after them.", "values": {"plasma_frequency_eV": null, "rms_fermi_velocity_1e5_m_per_s": null, "resistivity_times_mean_free_path_1e-16_ohm_m2": null}, "structure": {"cell": {"a": 3.387, "b": 14.137, "c": 7.781}, "sites": [["Ag", "4a", 0, 0, 0], ["Ta", "4c", 0, 0.2627, 0.25], ["S", "4c", 0, 0.8962, 0.25], ["S", "8f", 0, 0.3266, 0.5707]], "relaxed_in": "r²SCAN", "starting_structure": "a calculated one from the Materials Project"}, "ground_state": {"method": "r²SCAN", "program": "dft", "energy_above_hull_meV_per_atom": 11, "magnetic_order": "none"}, "notes_on_the_results": {"notes": ["BoltzTraP2 interpolated the bands from 490 irreducible k-points. The sums over the Fermi surface are at 300 K, without spin–orbit coupling. The plasma frequency is Drude's, unscreened. All electrons are taken to have one mean free path λ, which isn't calculated. Correlations that make electrons heavier are left out. The figures below failed a check, so they are only a guide, and aren't given as values.", "The plasma frequency is 0.31 eV along c, 0.18 along b and 0.17 along a, with a root mean square of 0.23. The root-mean-square velocity is 1.97 × 10⁵ m/s. On their own k-mesh, these sums have 0.010 states per eV and atom at the Fermi level.", "The resistivity times λ is 1100 × 10⁻¹⁶ Ω m² along c, 2900 along a and 3100 along b, with a harmonic mean of 1900. A product of over 999 isn't given as a value, since it is only rough, and the k-mesh's noise can make it far too low.", "With under 0.02 states per eV and atom at the Fermi level the sums are unsure, since the k-meshes may miss or misjudge such small pockets of carriers. The valence and conduction bands overlap by next to nothing, if at all, so the number of carriers depends strongly on the temperature.", "A plasma frequency under 0.2 eV may be mostly the k-mesh's noise.", "The remaining notes are on the crystal's structure and ground state.", "The crystal's relaxation began in space group Cmc2_1 with 10 atoms in the primitive cell, and ended within 0.03 Å of the higher symmetry of space group Cmcm.", "The crystal lies 11 meV per atom above another structure of this formula, one from our own calculations in space group P-1."]}, "run_times": {"this_property": ["r²SCAN single point with band energies, 5 runs (10 atoms, 270 k-points): from 12 s (bands at 96 k-points) to 21 s (bands at 490 k-points) on 16 vCPUs (AMD EPYC), summing to 82 s.", "BoltzTraP2, band interpolation and Boltzmann transport, 3 runs (10 atoms, 4 bands): from 2 s (96 irreducible k-points) to 4 s (490 irreducible k-points) on 4 vCPUs (AMD EPYC), summing to 8 s.", "Together these used 22 vCPU-minutes."]}}